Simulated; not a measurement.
{"formula": "Dy3WO6(BO3)", "space_group": "P6_3", "property": "large polarons", "method": {"name": "r²SCAN, by Fröhlich's model and Feynman's solution of it, from the band masses, the Born charges and the vibrations at Γ", "program": "our DFT code", "known_error": "In our tests on six simple semiconductors and halides, the electrons' coupling lay within 20% of the value that follows from measurements in five (listed by Devreese, arXiv:cond-mat/0004497) and was half of it in CuCl (whose measured phonon we took from memory), and holes, edges of d or f bands and compounds of Pb, Bi or Po weren't tested; none of those tests used our PAW files with 4f in the core."}, "notes": ["Spin–orbit coupling is left out. Where an edge is made of the levels of W, other than s levels, it can change that carrier's mass severalfold, and the other values change with the mass.", "With 4f held in the core, the band edges are those of the other electrons, and the real crystal may have a 4f level between them.", "Masses are in electron masses, at the polar phonons' energy from each band edge, and α is the Fröhlich coupling. The model leaves out short-range forces, which can trap a carrier whatever its α.", "The remaining notes are on the crystal's structure and ground state.", "Dy is calculated as trivalent, with its 4f electrons held in the core, so their moment and levels are left out. Its PAW file is pslibrary's, regenerated with an added f projector that was set by agreement with VASP.", "The gap in r²SCAN is usually too narrow, but the 4f levels that are left out, above all Pr's and Tb's, can really lie inside a wide gap, and make the real one narrower still.", "The ground state's values with spin–orbit coupling are our DFT code's without it, plus the changes that VASP finds in r²SCAN, since our DFT code can't add it with our PAW files that hold 4f electrons in the core."], "caution": "Some of these results are doubtful; see the notes after them.", "values": {"electron_frohlich_coupling": 4.22, "electron_polaron_binding_meV": 297, "electron_polaron_mass_m_e": 7.8, "hole_frohlich_coupling": null, "hole_polaron_binding_meV": null, "hole_polaron_mass_m_e": null, "mean_longitudinal_polar_phonon_meV": 66}, "structure": {"cell": {"a": 8.443, "c": 5.335}, "sites": [["Dy", "6c", 0.083, 0.358, 0], ["W", "2b", "1/3", "2/3", 0.458], ["B", "2a", 0, 0, 0.3348], ["O", "6c", 0.0543, 0.182, 0.3444], ["O", "6c", 0.1328, 0.6183, 0.2234], ["O", "6c", 0.1974, 0.7321, 0.6661]], "relaxed_in": "r²SCAN", "starting_structure": "a calculated one from the Materials Project"}, "ground_state": {"method": "r²SCAN", "program": "our DFT code", "energy_above_hull_meV_per_atom": 9, "magnetic_order_without_4f_moments": "none"}, "notes_on_the_results": {"notes": ["ε∞ is 4.12 and ε₀ is 14.9, and 1/ε∞ − 1/ε₀, as a mean over directions, is 0.175. The longitudinal polar modes that screen most lie between 29 and 106 meV. One mean stands for them only roughly.", "Electrons, at Γ: the conductivity mass is 2.7, and α uses ⟨√m⟩² = 2.6. Summed over the polar modes, α is 4.22, and with a mean phonon of 66 meV the length √(ħ/2mω) is 4.7 Å. The polaron is bound by 297 meV, and its mass is 7.8. So heavy a carrier, with so short a length, may really be a small polaron, which this model doesn't describe.", "Holes, at M: the conductivity mass is 3.6, and α uses ⟨√m⟩² = 3.3. Summed over the polar modes, α is 4.72, and with a mean phonon of 66 meV the length √(ħ/2mω) is 4.2 Å. The polaron is bound by 334 meV, and its mass is 20. With the band's anisotropy, the coupling adds to the polaron's mass, to first order, as α = 6.43 would in a round band. By direction and band, the masses run from about 1.2 to 14 or more, so one mass stands for them only roughly. The polaron's mass is unsure, since at so strong a coupling it rises steeply with any error in α, and the carrier may trap itself. The conductivity mass and the polaron's mass are unsure, since they depend on how the band is interpolated and averaged between the calculated directions. None of these numbers for the holes counts as a value, since in some directions their band turns back short of the energy at which its mass is fitted, so that the fitted masses jump from one direction to the next.", "Each band within 0.12 eV of an edge is calculated out to 0.4 Å⁻¹ from it, and interpolated smoothly between the calculated directions. The conductivity mass is from the carriers' mean squared speed in those bands, by Boltzmann's weights. Their kT is set to two fifths of the phonons' energy, so that a parabolic band's current would be carried at that energy.", "For the coupling and the range of masses, a band is taken as a parabola in each direction, which understates α and the polaron's mass where it flattens further out. Where it doesn't reach the phonons' energy, the parabola is fitted where it comes nearest to that, and is rough. In the coupling, a split-off band counts by its Boltzmann factor at 300 K, or is left out if it's over 0.04 eV away and flat in some direction. A polaron's mass is the conductivity mass times the factor that Feynman's whole solution gives for the ellipsoid that best fits its band."]}, "run_times": {"this_property": ["Our DFT code, r²SCAN DFPT Γ-point phonons, permittivity and Born charges with their ground state (28 atoms, 45 k-points): 5.6 min on 16 vCPUs (AMD EPYC).", "Our DFT code, r²SCAN single point with band energies, 2 runs (28 atoms, 45 k-points): 15 s (bands at 91 k-points) and 17 s (bands at 49 k-points) on 16 vCPUs.", "Our DFT code, r²SCAN single point with band energies (28 atoms, 45 k-points, bands at 4 k-points): 18 s on 4 vCPUs (Intel Xeon).", "Together these used 99 vCPU-minutes."]}}